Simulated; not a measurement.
{"material": "amorphous SiO₂/largely crystalline HfO₂ with an oxide layer of 75% Mg and 25% B", "family": "dipole layers between amorphous silica and largely crystalline hafnia", "design": {"dopant": "Mg", "codopant": "B", "share": 25}, "added_cations_1e14_per_cm2": {"B": 1.81, "Mg": 5.44}, "method": "Learned potentials made this structure. NEP89 quenched the two films, and PET-MAD relaxed them, and then, with every mass set to 25 u, melted the middle of the stack at 5000 K, held it at 3200 K for 4.5 ps, cooled it to 1400 K in 9 ps and then to 100 K, and relaxed it. r²SCAN at 500 eV (PAW, Γ point, dipole correction) then relaxed it for up to 12 steps, towards 0.12 eV/Å. Atoms tagged 0 stayed where the potentials put them, and those tagged 2 moved as one body. The undoped stacks' and crystalline oxides' values were calculated beforehand in the DFT code, with the same PAW files. A threshold shift is the vacuum step of a blank, which is the same stack with a layer of HfO₂, less this stack's.", "check_against_measurements": "This method missed its check: for six elements, differences between mean shifts were 0.32 V off, where 0.25 was allowed and predicting no change gives 0.44. That supports a large change's direction, and not its size. The other quantities are unchecked.", "limits": "There is no silicon channel, gate metal or fixed charge, and the layer was put at the interface by hand. The potentials have no explicit long-range electrostatics. PET-MAD's energies favour large dipoles more than r²SCAN's do, so it probably exaggerates differences between layers. The slab's free faces can set its gap. The melt's height is fixed by an assumed volume for each oxide, which the added thickness mostly repeats.", "note": "This is one small glass. Its step scatters from glass to glass by 0.6 to 1.2 V, depending on the layer, so only the mean of many is a prediction. A state's shares are as the DFT code divides it among the atoms, and another division would give other shares.", "zero_of_the_shifts": "The blank only adds HfO₂ to HfO₂, which should shift nothing, yet its vacuum step lies 0.26 ± 0.05 V from that of the stack with no layer, for an unknown cause. So the zero of these shifts is unsure by about that much, and those from the blank were mostly more negative than the measured ones. This layer's mean shift is negative from the blank and positive from the stack with no layer, so the calculation doesn't show which way it moves a threshold.", "threshold_shift_of_all_cells_V": {"mean": -0.248, "standard_error": 0.075, "cells": 127, "mean_from_the_stack_with_no_layer": 0.017}, "r2SCAN": {"vacuum_step_hafnia_less_silica_eV": -0.058, "slab_gap_eV": 3.639, "highest_filled_state_shares": {"O": 0.95, "Si": 0.0, "Hf": 0.05, "B": 0.0, "Mg": 0.0}, "lowest_empty_state_shares": {"O": 0.62, "Si": 0.3, "Hf": 0.02, "B": 0.0, "Mg": 0.06}, "threshold_shift_V": -0.918, "largest_force_left_eV_per_angstrom": 0.115, "dopants": {"B": {"effective_coordination_number": 3.4, "oxygen_bond_angstrom": 1.427, "share_of_its_oxygens_on_Si": 0.29, "share_of_its_oxygens_on_Hf": 0.71}, "Mg": {"effective_coordination_number": 4.08, "oxygen_bond_angstrom": 2.005, "share_of_its_oxygens_on_Si": 0.86, "share_of_its_oxygens_on_Hf": 0.38}}, "Si_O_Si_bridges": 37, "oxygens_on_one_Si": 21, "O_O_bonds": 0}, "structure_from_the_learned_potentials": {"cell_angstrom": [10.5, 10.5, 29.0], "elements": "O O O O O O Si O Si Si Si O O O O O Si Si Si O O O O O O Si Si Si O O O Si O O O O Si O O O O Si O O O O Si Si O O Si Si O O Si O O O O O Si Si Si Si O O O Si O O O Si O O Hf O O Hf O Hf O O O Hf O Hf O O O O Hf O Hf Hf Hf Hf O O O O O O Hf O O O Hf O Hf O O O O Hf O O Hf Hf O O O Hf O O Hf O Hf O O O Hf Hf O O O Hf Hf O O O O Hf O O O B O B Mg Mg O O O O O Mg Mg O Mg Mg O", "tags": "10111001101101000101001001100010000101111001000010001111001111100101010121112212222122111221211121121122211112112222121221122112211122122111222111111111111111111", "positions_angstrom": [[8.184, 2.559, 10.218], [5.072, 6.774, 6.764], [6.775, 4.741, 9.722], [4.726, 4.386, 13.286], [0.243, 7.958, 12.012], [7.881, 7.636, 6.426], [1.552, 8.604, 6.769], [5.885, 9.111, 10.825], [5.301, 5.134, 10.241], [4.148, 9.952, 6.601], [8.934, 9.524, 16.62], [5.133, 6.391, 11.14], [2.979, 3.093, 6.671], [3.167, 2.311, 12.729], [3.766, 5.393, 8.493], [9.77, 1.144, 8.858], [4.413, 2.364, 6.902], [5.73, 9.864, 14.235], [8.202, 1.289, 9.262], [4.356, 3.878, 10.703], [1.189, 4.68, 8.252], [5.832, 3.13, 6.594], [9.356, 9.946, 12.312], [2.469, 7.542, 7.633], [9.342, 5.638, 5.705], [5.803, 4.375, 14.544], [8.463, 3.714, 13.436], [9.357, 4.074, 6.152], [6.7, 7.83, 8.618], [0.802, 9.751, 7.632], [1.302, 6.321, 10.101], [0.252, 5.694, 9.114], [4.373, 0.968, 6.054], [9.897, 6.681, 8.113], [2.63, 5.498, 6.17], [8.549, 8.159, 10.484], [3.447, 0.871, 9.055], [4.647, 10.165, 12.906], [0.393, 9.751, 10.134], [6.346, 1.177, 11.48], [6.362, 5.892, 14.396], [7.42, 2.819, 6.874], [1.883, 1.278, 8.872], [9.411, 4.836, 14.117], [0.444, 3.66, 6.064], [4.423, 2.023, 8.49], [1.805, 4.212, 6.796], [0.62, 0.262, 8.872], [1.257, 10.412, 13.852], [3.784, 10.035, 8.194], [9.432, 7.019, 6.573], [6.34, 7.835, 7.04], [5.615, 8.255, 14.366], [9.577, 4.854, 9.908], [7.162, 8.803, 9.869], [9.157, 7.482, 14.738], [8.34, 2.939, 5.466], [7.462, 1.465, 7.807], [7.163, 10.364, 13.893], [3.876, 0.461, 10.572], [3.593, 3.75, 12.292], [8.189, 4.177, 10.396], [9.986, 6.113, 14.903], [3.541, 6.37, 7.218], [8.438, 3.956, 7.55], [7.736, 10.303, 9.61], [2.795, 9.296, 5.896], [5.263, 0.048, 11.395], [5.598, 9.187, 6.476], [7.41, 9.077, 16.391], [0.24, 7.899, 6.029], [9.85, 8.957, 11.092], [7.523, 3.211, 21.516], [7.064, 3.398, 14.209], [2.087, 6.858, 19.372], [5.151, 6.809, 17.059], [7.522, 10.212, 21.516], [3.684, 1.457, 22.013], [0.467, 2.451, 16.217], [1.019, 6.706, 23.108], [7.566, 1.459, 23.473], [10.051, 6.708, 21.714], [10.05, 3.208, 21.716], [7.258, 3.223, 19.409], [2.314, 4.957, 23.484], [1.019, 3.206, 23.109], [10.464, 5.515, 16.334], [9.832, 8.418, 17.378], [9.67, 10.159, 15.316], [7.566, 4.959, 23.471], [6.274, 3.206, 23.103], [2.502, 5.95, 17.606], [8.936, 4.957, 22.001], [1.584, 4.22, 16.599], [5.291, 0.165, 17.483], [2.377, 10.218, 19.401], [10.373, 1.457, 23.529], [8.532, 3.38, 17.786], [9.042, 8.718, 19.674], [5.127, 1.456, 23.534], [3.156, 4.986, 19.846], [0.013, 6.77, 18.997], [1.02, 10.206, 23.109], [10.372, 4.958, 23.53], [2.273, 6.71, 21.527], [0.585, 3.9, 18.481], [4.496, 5.048, 17.65], [8.585, 4.799, 19.905], [2.344, 3.062, 19.447], [10.049, 10.206, 21.718], [3.424, 10.399, 17.776], [3.498, 1.489, 19.942], [4.797, 10.207, 21.721], [6.273, 6.706, 23.102], [2.314, 1.46, 23.485], [5.126, 8.456, 23.534], [6.672, 7.229, 15.952], [8.936, 1.457, 22.001], [1.075, 1.371, 19.087], [2.271, 3.211, 21.526], [7.524, 6.71, 21.516], [7.709, 10.269, 19.411], [3.077, 6.849, 13.46], [2.314, 8.459, 23.483], [3.686, 8.456, 22.011], [7.91, 6.134, 17.044], [9.285, 5.363, 18.141], [5.126, 4.956, 23.534], [7.566, 8.458, 23.47], [5.17, 4.118, 15.984], [10.398, 8.961, 13.815], [10.0, 2.027, 18.022], [10.372, 8.455, 23.531], [4.797, 3.206, 21.721], [3.115, 3.347, 17.59], [6.273, 10.205, 23.103], [8.937, 8.456, 22.0], [3.341, 8.38, 19.857], [0.954, 8.822, 19.102], [6.142, 9.38, 18.679], [4.798, 6.706, 21.719], [3.684, 4.956, 22.012], [2.271, 10.213, 21.527], [8.874, 0.305, 17.663], [2.427, 5.028, 14.973], [2.269, 6.173, 14.286], [5.769, 4.366, 18.956], [10.155, 8.243, 18.788], [1.616, 6.552, 12.0], [5.032, 6.79, 13.109], [8.764, 1.579, 19.862], [9.223, 2.287, 13.362], [2.346, 4.702, 11.89], [5.049, 0.134, 15.491], [6.41, 1.453, 18.625], [10.494, 1.375, 14.614], [2.601, 4.806, 9.916], [0.908, 6.687, 14.186], [7.929, 0.926, 12.593], [2.971, 0.574, 13.33], [8.066, 4.365, 11.989]]}, "structure_after_r2SCAN": {"cell_angstrom": [10.5, 10.5, 29.0], "elements": "O O O O O O Si O Si Si Si O O O O O Si Si Si O O O O O O Si Si Si O O O Si O O O O Si O O O O Si O O O O Si Si O O Si Si O O Si O O O O O Si Si Si Si O O O Si O O O Si O O Hf O O Hf O Hf O O O Hf O Hf O O O O Hf O Hf Hf Hf Hf O O O O O O Hf O O O Hf O Hf O O O O Hf O O Hf Hf O O O Hf O O Hf O Hf O O O Hf Hf O O O Hf Hf O O O O Hf O O O B O B Mg Mg O O O O O Mg Mg O Mg Mg O", "tags": "10111001101101000101001001100010000101111001000010001111001111100101010121112212222122111221211121121122211112112222121221122112211122122111222111111111111111111", "positions_angstrom": [[8.179, 2.592, 10.18], [5.072, 6.774, 6.764], [6.728, 4.772, 9.724], [4.656, 4.499, 13.295], [0.213, 8.032, 12.097], [7.881, 7.636, 6.426], [1.552, 8.604, 6.769], [5.847, 9.142, 10.811], [5.242, 5.142, 10.24], [4.148, 9.952, 6.601], [8.603, 9.745, 16.59], [5.007, 6.41, 11.116], [2.979, 3.093, 6.671], [3.143, 2.36, 12.891], [3.766, 5.393, 8.493], [9.77, 1.144, 8.858], [4.413, 2.364, 6.902], [5.527, 10.009, 14.201], [8.202, 1.289, 9.262], [4.31, 3.884, 10.741], [1.189, 4.68, 8.252], [5.832, 3.13, 6.594], [9.314, 10.034, 12.354], [2.469, 7.542, 7.633], [9.342, 5.638, 5.705], [5.702, 4.521, 14.58], [8.404, 3.864, 13.449], [9.357, 4.074, 6.152], [6.7, 7.83, 8.618], [0.802, 9.751, 7.632], [1.299, 6.346, 10.085], [0.252, 5.694, 9.114], [4.373, 0.968, 6.054], [9.897, 6.681, 8.113], [2.63, 5.498, 6.17], [8.515, 8.194, 10.555], [3.447, 0.871, 9.055], [4.532, 10.251, 12.841], [0.353, 9.756, 10.143], [6.353, 1.18, 11.429], [6.203, 6.052, 14.426], [7.42, 2.819, 6.874], [1.883, 1.278, 8.872], [9.382, 5.049, 14.002], [0.444, 3.66, 6.064], [4.423, 2.023, 8.49], [1.805, 4.212, 6.796], [0.62, 0.262, 8.872], [1.204, 10.532, 14.076], [3.784, 10.035, 8.194], [9.432, 7.019, 6.573], [6.34, 7.835, 7.04], [5.465, 8.4, 14.3], [9.562, 4.872, 9.911], [7.142, 8.816, 9.884], [8.904, 7.659, 14.717], [8.34, 2.939, 5.466], [7.462, 1.465, 7.807], [6.923, 10.672, 14.004], [3.86, 0.503, 10.551], [3.531, 3.779, 12.352], [8.153, 4.204, 10.384], [9.765, 6.325, 14.924], [3.541, 6.37, 7.218], [8.438, 3.956, 7.55], [7.733, 10.294, 9.568], [2.795, 9.296, 5.896], [5.219, 0.093, 11.377], [5.598, 9.187, 6.476], [7.053, 9.331, 16.374], [0.24, 7.899, 6.029], [9.815, 9.013, 11.16], [7.086, 3.437, 21.527], [7.029, 3.617, 14.29], [1.726, 7.074, 19.381], [4.81, 6.979, 16.934], [7.085, 10.438, 21.528], [3.247, 1.684, 22.024], [0.155, 2.634, 16.262], [0.582, 6.933, 23.119], [7.129, 1.686, 23.484], [9.614, 6.935, 21.726], [9.613, 3.434, 21.728], [6.874, 3.428, 19.404], [1.876, 5.183, 23.496], [0.582, 3.433, 23.12], [10.098, 5.673, 16.363], [9.458, 8.617, 17.362], [9.412, 10.304, 15.29], [7.129, 5.185, 23.482], [5.836, 3.432, 23.114], [2.17, 6.151, 17.606], [8.499, 5.184, 22.012], [1.237, 4.416, 16.627], [4.992, 0.326, 17.407], [2.032, 10.44, 19.396], [9.936, 1.683, 23.54], [8.173, 3.594, 17.808], [8.68, 8.955, 19.65], [4.69, 1.682, 23.545], [2.749, 5.21, 19.875], [-0.343, 7.0, 19.015], [0.582, 10.432, 23.12], [9.935, 5.184, 23.542], [1.836, 6.937, 21.538], [0.228, 4.118, 18.5], [4.176, 5.224, 17.575], [8.167, 5.016, 19.918], [1.977, 3.289, 19.47], [9.612, 10.433, 21.729], [3.137, 10.631, 17.777], [3.11, 1.715, 19.954], [4.36, 10.433, 21.732], [5.836, 6.932, 23.113], [1.876, 1.686, 23.497], [4.689, 8.682, 23.545], [6.408, 7.416, 15.961], [8.499, 1.684, 22.012], [0.712, 1.589, 19.097], [1.834, 3.438, 21.537], [7.087, 6.937, 21.527], [7.335, 10.476, 19.414], [2.882, 6.952, 13.482], [1.877, 8.686, 23.494], [3.248, 8.683, 22.023], [7.58, 6.358, 17.116], [8.947, 5.56, 18.197], [4.689, 5.183, 23.545], [7.128, 8.685, 23.482], [4.979, 4.248, 15.978], [10.358, 9.086, 13.923], [9.636, 2.232, 18.045], [9.935, 8.682, 23.542], [4.36, 3.433, 21.732], [2.775, 3.564, 17.594], [5.836, 10.432, 23.114], [8.5, 8.683, 22.012], [2.96, 8.604, 19.863], [0.594, 9.072, 19.053], [5.777, 9.573, 18.662], [4.36, 6.932, 21.731], [3.247, 5.183, 22.024], [1.834, 10.439, 21.538], [8.544, 0.521, 17.635], [2.146, 5.19, 15.005], [2.053, 6.375, 14.372], [5.384, 4.57, 18.938], [9.798, 8.472, 18.775], [1.587, 6.615, 11.964], [4.871, 6.883, 13.095], [8.36, 1.795, 19.857], [9.138, 2.423, 13.394], [2.291, 4.726, 11.901], [4.567, 0.249, 15.328], [6.048, 1.643, 18.548], [10.356, 1.495, 14.687], [2.588, 4.81, 9.939], [0.75, 7.021, 14.443], [7.877, 1.006, 12.648], [3.052, 0.711, 13.837], [7.98, 4.407, 11.969]]}, "run_times": ["melt and quench of 2 cells with the learned potential PET-MAD, 64 runs (161 atoms): 2,740 to 5,607 s each on 4 vCPUs (AMD EPYC, Intel Xeon).", "r²SCAN relaxation, 128 runs (161 atoms): 110 to 922 s each on 16 vCPUs (AMD EPYC, Intel Xeon).", "HSE06 single point, 4 runs (161 atoms): 529 to 701 s each on 16 vCPUs (AMD EPYC, Intel Xeon)."]}